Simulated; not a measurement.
{"what": "The passage of one Rh atom through monolayer 1H-MoS₂ with no defect, at 6% biaxial tension.", "series": ["Metals through monolayer 1H-MoS₂ with no defect, at 6% biaxial tension (the metal changes)", "Rh through monolayer 1H-MoS₂ with no defect, under biaxial tension (the strain changes)"], "method": "Plane-wave PAW DFT in our DFT code, with a smooth cutoff about 450 eV, Gaussian smearing of 0.01 eV, a dipole correction and a search for lower electronic states at each minimum and top. Structures, and every value that names no other method, are from r²SCAN+rVV10 on Γ alone, at its own lattice constant. The values of HSE06+rVV10, rev-vdW-DF2, RPBE are single points at those structures, and not their own minima or saddles. HSE06's rVV10 has our DFT code's own fitted damping. RPBE has no dispersion. Each value under energies includes the change that r²SCAN+rVV10 gave on a Γ-centred 3×3 k-mesh. The periodic cell is neutral, with one guest, and the sheet free-standing, with no substrate, metal film or field. Energies are static, with no zero-point or thermal terms, and with collinear spin and no spin–orbit coupling.", "search": "The learned potential PET-MAD-S 1.6 proposed the structures: it dropped the atom on up to ten spots of each face (or of one, where they're alike) and put it at 16 random places in the sheet, all within 2.5 Å of the cell's middle, and relaxed 11 ways through, of which 3 had their minima relaxed in DFT. The minima and tops given here were then relaxed in r²SCAN+rVV10, with every atom free and the cell fixed, the tops by a climbing elastic band. The atom was also dropped on any of the usual sites that those lacked in r²SCAN+rVV10 itself. The path is the lowest over all those hops, which may be joined through copies by symmetry. Hops that looked far lower than the highest weren't climbed. No path was tried on which the atom stays behind in place of one of the sheet's, so a lower route may exist.", "lab_check": "The barriers are unchecked, as we found no measured one for a metal's passage through a known opening. Against related measurements, mostly on supported sheets or bulk crystals, r²SCAN+rVV10 missed two of our marks. Taking a top under the free atom's energy plus 0.3 eV as passable, it gave 4 of 5 reported outcomes (3 of them inferred with DFT's help), but not the only one that was blocked, Au at bilayer silica. For K on graphene it gave a binding 46% (0.46 eV) stronger, and a height just over 7% lower, than those on graphite, against marks of 25% and 7%. It met our marks on 6 bond lengths in graphene's holes (1.2% off on average; 4 are EXAFS fits of N-doped carbon powders) and on adatoms' sites and magnetism (5 of 6 right, but not Co's site).", "known_errors": "The search can miss a lower path or minimum. A second one, with other random starts and twice the effort, moved 5 of 58 random cases' barriers by over 0.1 eV: one down by 0.4 eV (53%), and four up by 8 to 14%. Another learned potential led DFT to a barrier over 0.1 eV lower in 2 of 27 (by 4 to 5%), and to such a deeper minimum in 1 of 28 (by 7% of its binding). Cells about twice as large moved 10 barriers by 0.05 eV on average (1.5% of their mean, but 45% of the smallest), and their binding energies by up to 7%, though the cases that depend most on the k-mesh weren't among them. In 4 cases VASP, on the same structures, differed by up to 0.02 eV in the barrier (at most 8%) and up to 0.13 eV in the binding energy (29% of that one).", "definitions": "A minimum counts if the guest has pulled none of the sheet's atoms from its place, or else only where no other was found. A landing is the lowest such one that an atom dropped from that side relaxed into, which can lie within the sheet, or at which the proposed paths stopped at over 2.1 Å from the middle on that side, if the way from there has the same top. A barrier is the path's top over that landing, so it leaves out the energy to get away again afterwards. The binding energy is the free atom's and the empty sheet's, less that of the deepest minimum that counts, which needn't lie on the path. A height is over the sheet's middle plane, as that lies about the atom. The solid metal is fcc Rh.", "empty_sheet": {"cell": "Mo27S54", "unstrained_lattice_constant_A": 3.172, "faces_are_alike": true, "widest_straight_channel_radius_to_the_nuclei_A": 1.94, "cell_moment_muB": {"r²SCAN+rVV10": 0.0, "HSE06+rVV10": 0.0, "rev-vdW-DF2": 0.0, "RPBE": 0.0}, "highest_filled_and_lowest_empty_level_from_the_upper_vacuum_eV": {"r²SCAN+rVV10": [-5.82, -5.29], "HSE06+rVV10": [-6.12, -5.25]}}, "free_atom_moment_muB": {"r²SCAN+rVV10": 3.0, "HSE06+rVV10": 3.0, "rev-vdW-DF2": 3.0, "RPBE": 3.0}, "outcome": "A trap lies on the path, out of which the atom has to climb about 1.3 eV in r²SCAN+rVV10, more than the barrier from above. In its deepest minimum the guest has opened a bond of the sheet, and pushed one Mo 1.6 Å from its site. That minimum still counts, as each atom keeps at least half of its bonds.", "energies": {"barrier_from_above_eV": {"r²SCAN+rVV10": 1.04, "HSE06+rVV10": 0.5, "rev-vdW-DF2": 1.16, "RPBE": 1.49}, "binding_energy_eV": {"r²SCAN+rVV10": 3.7, "HSE06+rVV10": 4.01, "rev-vdW-DF2": 3.84, "RPBE": 2.5}, "top_over_the_free_atom_eV": {"r²SCAN+rVV10": -2.35, "HSE06+rVV10": -2.45, "rev-vdW-DF2": -2.58, "RPBE": -1.28}, "top_over_the_deepest_minimum_eV": {"r²SCAN+rVV10": 1.35, "HSE06+rVV10": 1.57, "rev-vdW-DF2": 1.26, "RPBE": 1.22}, "deepest_minimum_over_the_solid_metal_eV": {"r²SCAN+rVV10": 2.08}, "top_over_the_solid_metal_eV": {"r²SCAN+rVV10": 3.44}}, "agreement": {"barrier_from_above": "The 4 functionals span 0.99 eV (95% of r²SCAN+rVV10's value), and agree on the sign.", "binding_energy": "The 4 functionals span 1.51 eV (41% of r²SCAN+rVV10's value), and agree on the sign.", "top_over_the_free_atom": "The 4 functionals span 1.30 eV (55% of r²SCAN+rVV10's value), and agree on the sign."}, "landing_from_above": {"height_A": 2.59, "nearest_neighbours_A": {"S": [2.26, 2.26, 2.26], "Mo": [2.61]}, "guest_hirshfeld_moment_muB": 0.27, "guest_bader_charge_e": 0.22, "largest_move_of_a_sheet_atom_A": 0.07, "cell_moment_muB": {"r²SCAN+rVV10": 1.0, "HSE06+rVV10": 1.0, "rev-vdW-DF2": 1.0, "RPBE": 1.0}, "highest_filled_and_lowest_empty_level_from_the_upper_vacuum_eV": {"r²SCAN+rVV10": [-5.57, -5.32], "HSE06+rVV10": [-5.8, -5.11]}}, "deepest_minimum": {"height_A": -0.0, "nearest_neighbours_A": {"S": [2.29, 2.29, 2.45, 2.45], "Mo": [2.45, 2.76, 2.77]}, "guest_hirshfeld_moment_muB": 0.07, "guest_bader_charge_e": 0.17, "sheet_bonds_opened": ["Mo–S from 2.45 to 4.11 Å", "Mo–S from 2.45 to 4.11 Å"], "sheet_bonds_made": ["Mo–S from 4.16 to 2.59 Å", "Mo–S from 4.16 to 2.59 Å"], "largest_move_of_a_sheet_atom_A": 1.58, "cell_moment_muB": {"r²SCAN+rVV10": 1.0, "HSE06+rVV10": 1.0, "rev-vdW-DF2": 1.0, "RPBE": 1.0}, "highest_filled_and_lowest_empty_level_from_the_upper_vacuum_eV": {"r²SCAN+rVV10": [-5.73, -5.35], "HSE06+rVV10": [-6.08, -5.32]}}, "top_of_the_path": {"height_A": 0.77, "nearest_neighbours_A": {"S": [2.29, 2.32, 2.32], "Mo": [2.5, 2.69, 2.79]}, "guest_hirshfeld_moment_muB": 0.06, "guest_bader_charge_e": 0.14, "sheet_bonds_opened": ["Mo–S from 2.45 to 4.31 Å", "Mo–S from 2.45 to 3.13 Å"], "largest_move_of_a_sheet_atom_A": 1.24, "cell_moment_muB": {"r²SCAN+rVV10": 1.0, "HSE06+rVV10": 1.0, "rev-vdW-DF2": 1.0, "RPBE": 1.0}, "highest_filled_and_lowest_empty_level_from_the_upper_vacuum_eV": {"r²SCAN+rVV10": [-5.81, -5.46], "HSE06+rVV10": [-6.16, -5.37]}, "energy_of_bending_the_sheet_alone_eV": 4.48}, "path": {"about": "From above to below, in r²SCAN+rVV10, without the finer mesh. Energies count from the landing from above, and the images' include the smearing's entropy.", "steps": [{"minimum_eV": 0.0, "height_A": 2.59, "nearest_neighbours_A": {"S": [2.26, 2.26, 2.26], "Mo": [2.61]}}, {"hop": "climbed", "top_eV": 0.54, "images_height_A": [2.59, 2.37, 1.91, 1.6, 1.3], "images_eV": [0.0, 0.31, 0.54, 0.27, 0.0], "images_cell_moment_muB": [1.0, 1.0, 1.0, 1.0, 1.0]}, {"minimum_eV": 0.0, "height_A": 1.3, "nearest_neighbours_A": {"Mo": [2.19, 2.83, 2.83], "S": [2.28, 2.28]}}, {"hop": "climbed", "top_eV": 0.98, "images_height_A": [1.3, 1.04, 0.77, 0.31, -0.0], "images_eV": [0.0, 0.63, 0.98, 0.17, -0.36], "images_cell_moment_muB": [1.0, 1.0, 1.0, 1.0, 1.0]}, {"minimum_eV": -0.36, "height_A": -0.0, "nearest_neighbours_A": {"S": [2.29, 2.29, 2.45, 2.45], "Mo": [2.45, 2.76, 2.77]}}, {"hop": "a copy of another by symmetry", "top_eV": 0.98, "images_height_A": [0.0, -0.31, -0.77, -1.04, -1.3], "images_eV": [-0.36, 0.17, 0.98, 0.63, 0.0], "images_cell_moment_muB": [1.0, 1.0, 1.0, 1.0, 1.0]}, {"minimum_eV": 0.0, "height_A": -1.3, "nearest_neighbours_A": {"Mo": [2.19, 2.83, 2.83], "S": [2.28, 2.28]}}, {"hop": "a copy of another by symmetry", "top_eV": 0.54, "images_height_A": [-1.3, -1.6, -1.91, -2.37, -2.59], "images_eV": [0.0, 0.27, 0.54, 0.31, 0.0], "images_cell_moment_muB": [1.0, 1.0, 1.0, 1.0, 1.0]}, {"minimum_eV": 0.0, "height_A": -2.59, "nearest_neighbours_A": {"S": [2.26, 2.26, 2.26], "Mo": [2.61]}}]}, "structures": {"about": "Cartesian positions in Å, from r²SCAN+rVV10, of the guest and of 24 of the sheet's atoms about its way.", "cell": [[15.132, 8.737, 0.0], [-15.132, 8.737, 0.0], [0.0, 0.0, 17.0]], "empty": ["Mo 5.04 -0.97 0.00", "Mo 3.36 1.94 0.00", "S 5.04 0.97 1.50", "S 5.04 0.97 -1.50", "Mo 0.00 1.94 0.00", "S 1.68 0.97 1.50", "S 1.68 0.97 -1.50", "S 0.00 3.88 1.50", "S 0.00 3.88 -1.50", "Mo 0.00 -3.88 0.00", "S 1.68 -4.85 1.50", "S 1.68 -4.85 -1.50", "Mo -1.68 -0.97 0.00", "S 0.00 -1.94 1.50", "S 0.00 -1.94 -1.50", "Mo 3.36 -3.88 0.00", "Mo 1.68 -0.97 0.00", "S 3.36 -1.94 1.50", "S 3.36 -1.94 -1.50", "S -3.36 -1.94 1.50", "S -3.36 -1.94 -1.50", "Mo -3.36 1.94 0.00", "S -1.68 0.97 1.50", "S -1.68 0.97 -1.50"], "landing_from_above": ["Rh 1.68 -0.97 2.61", "Mo 5.08 -0.98 0.00", "Mo 3.37 1.97 0.00", "S 5.05 0.97 1.50", "S 5.05 0.97 -1.49", "Mo -0.01 1.97 0.00", "S 1.68 1.03 1.54", "S 1.68 0.98 -1.47", "S 0.00 3.91 1.50", "S 0.00 3.90 -1.50", "Mo -0.02 -3.91 0.00", "S 1.68 -4.86 1.50", "S 1.68 -4.86 -1.49", "Mo -1.72 -0.98 0.00", "S -0.05 -1.97 1.54", "S -0.01 -1.95 -1.47", "Mo 3.38 -3.91 0.00", "Mo 1.68 -0.97 0.00", "S 3.41 -1.97 1.54", "S 3.37 -1.95 -1.47", "S -3.39 -1.95 1.50", "S -3.38 -1.95 -1.50", "Mo -3.36 1.94 0.00", "S -1.69 0.97 1.50", "S -1.68 0.97 -1.49"], "deepest_minimum": ["Rh 0.69 -0.55 0.00", "Mo 5.50 -1.25 0.00", "Mo 3.29 2.25 0.00", "S 4.92 0.86 1.45", "S 4.92 0.86 -1.45", "Mo -0.10 2.11 0.00", "S 1.62 1.13 1.51", "S 1.62 1.13 -1.51", "S -0.05 3.99 1.52", "S -0.05 3.99 -1.52", "Mo -0.15 -3.89 0.00", "S 1.68 -4.76 1.47", "S 1.68 -4.76 -1.47", "Mo -2.03 -1.05 0.00", "S -0.33 -1.97 1.49", "S -0.33 -1.97 -1.49", "Mo 3.53 -3.95 0.00", "Mo 3.12 -0.32 0.00", "S 3.76 -2.05 1.53", "S 3.76 -2.05 -1.53", "S -3.60 -2.02 1.54", "S -3.60 -2.02 -1.54", "Mo -3.42 1.94 0.00", "S -1.79 0.98 1.48", "S -1.79 0.98 -1.48"], "top_of_the_path": ["Rh 0.51 -0.47 0.87", "Mo 5.31 -1.16 -0.04", "Mo 3.38 2.24 -0.05", "S 5.01 0.93 1.40", "S 4.94 0.87 -1.52", "Mo 0.01 2.13 0.02", "S 1.78 1.35 1.52", "S 1.71 1.37 -1.61", "S 0.00 4.02 1.51", "S -0.03 4.00 -1.53", "Mo -0.16 -4.02 0.13", "S 1.71 -4.85 1.51", "S 1.64 -4.81 -1.44", "Mo -1.99 -1.13 0.12", "S -0.53 -2.27 1.82", "S 0.05 -1.83 -0.96", "Mo 3.50 -3.96 -0.02", "Mo 2.73 -0.38 -0.28", "S 3.56 -2.02 1.40", "S 3.67 -2.10 -1.64", "S -3.63 -2.06 1.57", "S -3.51 -2.03 -1.50", "Mo -3.37 1.91 0.04", "S -1.67 0.90 1.57", "S -1.70 0.91 -1.40"]}, "run_times": ["relaxation with r²SCAN+rVV10 in our DFT code (3 atoms): 6 s on 8 vCPUs (AMD EPYC).", "starting structures, relaxed by the learned potential PET-MAD-S 1.6 (81 atoms): 42 s on 4 vCPUs (AMD EPYC).", "r²SCAN+rVV10 relaxations in our DFT code, with searches for lower electronic states, 8 runs (81 to 82 atoms): 99 to 653 s each on 16 vCPUs (AMD EPYC).", "a search for resting places and paths, by the learned potential PET-MAD-S 1.6 (82 atoms): 1,039 s on 8 vCPUs (AMD EPYC).", "r²SCAN+rVV10 climbing elastic band in our DFT code, with a search for lower electronic states at its top, 4 runs (82 atoms): 870 to 1,598 s each on 16 vCPUs (AMD EPYC).", "single points in our DFT code, with searches for lower electronic states, by r²SCAN+rVV10, rev-vdW-DF2, RPBE, 5 runs (1 to 82 atoms): 60 to 836 s each on 16 vCPUs (AMD EPYC, Intel Xeon).", "HSE06+rVV10 single point in our DFT code, started from r²SCAN+rVV10's, with searches for lower electronic states, 5 runs (1 to 82 atoms): 14 to 118 s each on one H200.", "single points in our DFT code, with searches for lower electronic states, by r²SCAN+rVV10 (81 atoms): 262 s on 16 vCPUs (AMD EPYC).", "r²SCAN+rVV10 relaxation of the solid metal in our DFT code (1 atoms): 10 s on 8 vCPUs (AMD EPYC)."]}